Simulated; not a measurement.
{"formula": "Zr2Mn3Sn", "space_group": "P6_3/mmc", "property": "relaxed structure and formation energy", "method": {"name": "r²SCAN", "program": "dft", "known_error": "On magnetic metals in our tests, it missed measured formation enthalpies by 0.08 eV per atom and volumes by 2% on average. Its competing phases and elements may have used any of our builds. Put on one zero, their energies agreed within 0.13 meV per atom in nine of ten, but about one magnetic run in fifty ended in another state."}, "notes": ["A learned potential took the relaxation's first steps, and DFT finished it. No distortion of lower symmetry was looked for, except any that an order of spins or orbitals brings, so the crystal may be unstable against one.", "The values with spin–orbit coupling rest on a further run, with no atom moved and the spins started along c. All the others leave it out.", "The hull is built from a list of measured and predicted phases of these elements, in the same method. Most of those were relaxed by a learned potential and then loosely by DFT, which in a few left the potential's cell as it was.", "In our tests the cohesive energies of 22 transition metals missed by 0.4 eV per atom on average, and a compound carries its elements' errors in proportion.", "The states at the Fermi level are averaged over about 0.1 eV.", "Our list of phases has no other structure of this formula, so none was compared.", "r²SCAN puts grey tin, the reference for Sn, about 0.1 eV per atom too far below white tin, the metal (against the real difference in Mehl et al., arXiv:2010.07168). So a metal's formation energy can be about 0.1 eV too high for each Sn atom, as our fit to measured intermetallics also finds, with a wide scatter. That changes its energy above the hull only where elemental Sn is a competing phase.", "r²SCAN can give a metal moments that are too large, or that the real one lacks, and can choose the wrong order.", "r²SCAN's large moments on Mn made several metals' volumes over 5% too large in our tests."], "caution": "Some of these results are doubtful; see the notes after them.", "values": {"formation_energy_eV_per_atom": -0.292, "energy_above_hull_meV_per_atom": 18, "cohesive_energy_eV_per_atom": 4.35, "band_gap_eV": 0.0, "states_at_fermi_level_per_eV_per_atom": 0.52, "unenhanced_sommerfeld_coefficient_mJ_per_K2_per_mol_of_atoms": 1.23, "density_g_per_cm3": 7.01, "volume_Å3_per_atom": 18.4, "magnetic_order": "antiferromagnetic", "kind_of_order_is_decided_in_this_method": true, "net_moment_μB_per_formula_unit": 0.0, "formation_energy_with_spin_orbit_eV_per_atom": -0.292, "band_gap_with_spin_orbit_eV": 0.0, "states_at_fermi_level_with_spin_orbit_per_eV_per_atom": 0.52, "dimensions_of_bonding": 3, "is_polar": false, "nearest_neighbours_Å": {"Mn–Mn": 2.58, "Mn–Sn": 2.72, "Zr–Mn": 3.02}, "neighbours": {"Zr": "9 Mn (3 at 3.02 and 6 at 3.20 Å), 3 Sn at 3.18 Å and 4 Zr (3 at 3.28 and 1 at 3.36 Å)", "Mn": "4 Mn (2 at 2.58 and 2 at 2.87 Å), 2 Sn at 2.72 Å and 6 Zr (2 at 3.02 and 4 at 3.20 Å) [icosahedron]", "Sn": "6 Mn at 2.72 Å and 6 Zr at 3.18 Å [icosahedron]"}, "lowest_mixture_of_other_formulas": [{"formula": "Zr5Sn3", "space_group": "P6_3/mcm", "share_of_atoms": 0.444, "formation_energy_eV_per_atom": -0.633, "structure_is_from": "the Materials Project"}, {"formula": "Mn", "share_of_atoms": 0.389}, {"formula": "ZrMn2", "space_group": "P6_3/mmc", "share_of_atoms": 0.167, "formation_energy_eV_per_atom": -0.171, "structure_is_from": "the Materials Project"}], "energy_above_that_mixture_meV_per_atom": 18}, "structure": {"cell": {"a": 5.441, "c": 8.61}, "sites": [["Zr", "4f", "1/3", "2/3", 0.0549], ["Mn", "6h", 0.8244, 0.6488, 0.25], ["Sn", "2a", 0, 0, 0]], "relaxed_in": "r²SCAN", "before_relaxation": {"source": "a guess, made by putting other elements into a known structure and scaling its cell", "space_group": "P6_3/mmc", "cell": {"a": 5.216, "c": 8.637}, "sites": [["Zr", "4f", "1/3", "2/3", 0.0647], ["Mn", "6h", 0.8285, 0.657, 0.25], ["Sn", "2a", 0, 0, 0]]}}, "notes_on_the_results": {"notes": ["The formation energy is relative to ω-Zr (lower in r²SCAN than its usual form), antiferromagnetic δ-Mn (lower in r²SCAN than its usual form) and grey Sn.", "In its magnetic order, a distortion shifts atoms by up to 0.04 Å, which is averaged out in the structure that is given."]}, "run_times": {"relaxation_and_ground_state": ["The learned potential PET-OMat, first guess at the structure, which DFT may not use (12 atoms): 7 s on 4 vCPUs (AMD EPYC).", "r²SCAN single point, 2 runs (12 atoms, spin-polarised): 27 s (75 k-points) and 39 s (196 k-points, light settings) on 4 vCPUs (Intel Xeon).", "r²SCAN relaxation, 5 runs (spin-polarised): from 7 s (12 atoms, 245 k-points, 3 steps) to 34 s (12 atoms, 245 k-points, 7 steps) on 16 vCPUs (AMD EPYC), summing to 1.9 min.", "r²SCAN single point, 3 runs (12 atoms, spin-polarised, light settings): from 18 s to 25 s (both of those: 196 k-points) on 4 vCPUs (Intel Xeon), summing to 63 s.", "r²SCAN single point, 14 runs (spin-polarised): from 10 s (24 atoms, 98 k-points, light settings) to 40 s (24 atoms, 224 k-points) on 16 vCPUs, summing to 4.2 min.", "r²SCAN single point with band energies (24 atoms, 224 k-points, bands at 116 k-points, spin-polarised): 95 s on 16 vCPUs (AMD EPYC).", "r²SCAN single point with density of states (24 atoms, 54 k-points, 432-point k-mesh for the density of states, spin-polarised): 56 s on 16 vCPUs (AMD EPYC).", "r²SCAN+SOC single point with density of states (24 atoms, 54 k-points, 432-point k-mesh for the density of states): 2.5 min on 16 vCPUs (AMD EPYC).", "Together these used 3.1 vCPU-hours."]}}